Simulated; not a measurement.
{"formula": "AgN3O4", "space_group": "Pbca", "property": "band gap", "method": {"name": "HSE06, without phonons or spin–orbit coupling, but for the values that name the coupling", "program": "dft", "known_error": "In our tests on 80 compounds of Cu or Ag, HSE06 missed the measured gap by 0.35 eV on average, and was usually too narrow."}, "values": {"band_gap_eV": 3.47, "gap_type": "direct", "valence_top_at": "Γ", "conduction_bottom_at": "Γ", "least_direct_gap_eV": 3.47, "band_gap_with_spin_orbit_eV": 3.43}, "structure": {"cell": {"a": 5.796, "b": 9.844, "c": 13.798}, "sites": [["Ag", "8c", 0.0516, 0.1045, 0.1378], ["N", "8c", 0.0923, 0.6801, 0.8684], ["N", "8c", 0.0826, 0.578, 0.8028], ["N", "8c", 0.1605, 0.6443, 0.9605], ["O", "8c", 0.0772, 0.6176, 0.717], ["O", "8c", 0.068, 0.0435, 0.3243], ["O", "8c", 0.1269, 0.7339, 0.0205], ["O", "8c", 0.2365, 0.0376, 0.9793]], "relaxed_in": "r²SCAN", "starting_structure": "a measured one from the Crystallography Open Database"}, "ground_state": {"method": "r²SCAN", "program": "dft", "energy_above_hull_meV_per_atom": 257, "band_gap_eV": 2.12, "magnetic_order": "none"}, "notes_on_the_results": {"notes": ["The gap with spin–orbit coupling is HSE06's, less the 0.04 eV that the coupling takes from the gap in r²SCAN on this structure."]}, "run_times": {"this_property": ["HSE06 single point with band energies (64 atoms, 18 k-points, bands at 6 k-points): 63 s on 32 vCPUs (AMD EPYC).", "r²SCAN+SOC single point with band energies (64 atoms, 12 k-points, with a search for the band edges over many further k-points): 44 s on 16 vCPUs (AMD EPYC).", "Together these used 45 vCPU-minutes.", "Of these, the runs added for a study of the band edges with spin–orbit coupling (methods run: r²SCAN+SOC) used 12 vCPU-minutes.", "A calculation may also rest on runs that weren't added for it."]}}